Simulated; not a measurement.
{"formula": "Nd2O2(CN2)", "space_group": "P-3m1", "property": "orbital make-up of the electronic states", "method": {"name": "r²SCAN, with Löwdin's projections of the states", "program": "our DFT code", "known_error": "In our tests on 61 crystals, our DFT code and VASP agreed within 0.05 eV on a centre and 1 point on a share nine times in ten, but another choice of orbitals often changes a share by 10 to 60% of itself, and typically moves a centre by 0.1 eV, or by 0.3 for an early metal's d and 0.7 for a metal's p."}, "notes": ["Our DFT code projects the states on free atoms' orbitals, made orthogonal by Löwdin's method, and our own script averages over energy, so counts and shares are approximate.", "A shell's centre is the mean energy of the middle 80% of its filled states, over all its element's atoms, and its marks are the means around their 10% and 90% points. Its count includes its share of the bonds, so a formally empty shell has one too.", "What a shell has below the lowest energy that is counted, as in the 2s bands of N, O and F, is left out, so its count can be short.", "Energies are from the valence-band top, and states are counted down to −12 eV. A shell may have gaps between its marks, so its centre is a mean and needn't be a level. Weight in a distant band can pull a mark far out, and the centre too.", "The shares of the highest filled and the lowest empty state are means over any states that are degenerate with them. Those within 0.3 eV can differ, since a flatter band nearby can outweigh that state.", "The rest of the states lies in shells that aren't named, such as most elements' outer s, or in no orbital, as between the atoms. At the lowest empty state it is so large that the named shells are a poor description. Most metals' empty p shells aren't projected on, so their neighbours' counts and shares take in part of that weight.", "The d shell of Nd is wide enough to take in part of the neighbours' states, so its weight in the filled states can be too high.", "The remaining notes are on the crystal's structure and ground state.", "Nd is calculated as trivalent, with its 4f electrons held in the core, so their moment and levels are left out. Its PAW file is pslibrary's, regenerated with an added f projector that was set by agreement with VASP.", "The gap in r²SCAN is usually too narrow, but the 4f levels that are left out, above all Pr's and Tb's, can really lie inside a wide gap, and make the real one narrower still."], "structure": {"cell": {"a": 3.904, "c": 8.341}, "sites": [["Nd", "2d", "1/3", "2/3", 0.3193], ["C", "1a", 0, 0, 0], ["O", "2d", "1/3", "2/3", 0.6034], ["N", "2c", 0, 0, 0.1473]], "relaxed_in": "r²SCAN", "starting_structure": "a calculated one from the Materials Project"}, "values": {"filled_shells": {"Nd 5d": {"electrons_per_atom": 1.2, "centre_eV": -2.57, "lower_mark_eV": -4.9, "upper_mark_eV": -1.0}, "C 2p": {"electrons_per_atom": 1.9, "centre_eV": -4.44, "lower_mark_eV": -4.8, "upper_mark_eV": -3.8}, "O 2p": {"electrons_per_atom": 4.8, "centre_eV": -1.87, "lower_mark_eV": -2.7, "upper_mark_eV": -0.8}, "N 2p": {"electrons_per_atom": 3.9, "centre_eV": -2.75, "lower_mark_eV": -5.3, "upper_mark_eV": -0.2}}, "shares_within_0.3_eV_of_the_valence_band_top_percent": {"N 2p": 73, "O 2p": 21, "Nd 5d": 3, "the rest": 3}, "shares_within_0.3_eV_of_the_conduction_band_bottom_percent": {"Nd 5d": 69, "O 2p": 10, "N 2p": 1, "the rest": 20}, "shares_of_the_highest_filled_state_percent": {"N 2p": 84, "O 2p": 14, "Nd 5d": 1, "the rest": 2}, "shares_of_the_lowest_empty_state_percent": {"Nd 5d": 23, "O 2p": 5, "the rest": 72}}, "ground_state": {"method": "r²SCAN", "program": "our DFT code", "energy_above_hull_meV_per_atom": 0, "magnetic_order_without_4f_moments": "none"}, "notes_on_the_results": {"notes": ["The remaining notes are on the crystal's structure and ground state.", "An estimate puts this formula's other structure higher. It rests on a stored DFT result in VASP's r²SCAN, shifted by a fit to the scale of our DFT code's r²SCAN. Only the shift depends on a structure that a learned potential relaxed."]}, "run_times": {"this_property": ["Our DFT code, r²SCAN single point with density of states (7 atoms, 192 k-points, 1,792-point k-mesh for the density of states): 6 s on 16 vCPUs (AMD EPYC)."]}}